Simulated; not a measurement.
{"formula": "NpVI6", "space_group": "P-31m", "property": "Bader charges", "method": {"name": "r²SCAN+U+rVV10 (U = 1 eV on V), with Bader's analysis of the density", "program": "our DFT code", "known_error": "In our tests on over 100 crystals, our DFT code's and VASP's mean charges of an element differed by 0.01 e in the median, and by about 0.3 e at most, in perchlorates, where our DFT code's match a calculation with all the electrons."}, "notes": ["A Bader charge is not an oxidation state: in a salt it's usually smaller, and in an alloy it also counts how the atoms share the space.", "Our own script averages the atoms' charges, and gives any maximum of the density on a bond between two like atoms of a non-metal or metalloid to those atoms.", "The values leave out spin–orbit coupling.", "The remaining notes are on the crystal's structure and ground state.", "A partly filled 5f shell has several states in r²SCAN, and a calculation can end in one that is up to 0.1 eV per atom above the lowest, with another gap and another ranking of the magnetic orders. An order of the 5f electrons can distort a crystal far more here than it really does: in our tests it strained a cubic one by 3.5%.", "The ground state's moments on neptunium are the spins alone, without the orbital moments that spin–orbit coupling brings. The real moments on neptunium, and their order, may be quite different, or they may vanish.", "r²SCAN puts the filled 5f levels of neptunium too high and the empty ones too low, so the real gap may be much wider than r²SCAN's, as it was by 1.5 to 2 eV in our tests of three dioxides.", "r²SCAN+U+rVV10 can choose the wrong magnetic order, or give one to a crystal that really has none."], "structure": {"cell": {"a": 7.25, "c": 7.058}, "sites": [["Np", "1a", 0, 0, 0], ["V", "1b", 0, 0, 0.5], ["I", "6k", 0.3218, 0, 0.2661]], "relaxed_in": "r²SCAN+U+rVV10 (U = 1 eV on V)", "starting_structure": "a calculated one from the Alexandria database"}, "values": {"mean_charges_e": {"Np": 1.85, "V": 1.24, "I": -0.51}, "mean_basin_volumes_Å3": {"Np": 21.1, "V": 12.9, "I": 47.5}}, "ground_state": {"method": "r²SCAN+U+rVV10", "program": "our DFT code", "energy_above_hull_meV_per_atom": null, "magnetic_order": "antiferromagnetic", "kind_of_order_is_decided_in_this_method": false}, "notes_on_the_results": {"notes": ["The remaining notes are on the crystal's structure and ground state.", "The crystal's relaxation began in space group C2/m with 8 atoms in the primitive cell, and ended within 0.03 Å of the higher symmetry of space group P-31m.", "A run with spin–orbit coupling can settle in several states, so it was started both afresh and from the saved density of a run without the coupling. The start from the density gives the values with the coupling, since it ended 123 meV per Np atom below the fresh start, which had a gap of 0.87 eV. These starts can't rule out a still lower state. Each run that read the density was on our DFT code, and its time includes a repeat of the run that saved it."]}, "run_times": {"this_property": ["Our DFT code, r²SCAN+U+rVV10 single point with Bader charges (16 atoms, 72 k-points, spin-polarised): 3.1 min on 16 vCPUs (Intel Xeon)."]}}